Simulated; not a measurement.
{"step": "Mo(cyclo[CCHCHCHCH])(Cp)* → Mo(Cp)* + cyclo[CCHCHCHCH]*", "abbreviations": {"Cp": "cyclopentadienyl, C5H5"}, "face": "Mo(110)", "about": "Part of a network of reactions for the thermal atomic layer deposition of Mo on itself. The slab was cut from the crystal at rev-vdW-DF2's lattice (a = 3.149 Å), and is 6.7 Å thick, with its lowest 50% of atoms held. In rev-vdW-DF2's tests of this slab with Cl, CO and an adatom, a finer k-mesh than the energies' moved an energy of adsorption by up to 0.03 eV (1.5%), a wider cell (where the site was the same) by 0.02 eV (0.8%), and more held layers by 0.02 eV (0.9%), where the percentages are of those energies' mean size. ", "method": "Plane-wave PAW DFT in our DFT code. rev-vdW-DF2 made the structures and vibrations, from starts that learned potentials proposed, and r²SCAN+rVV10, optB88-vdW and RPBE are single points on those structures. optB88-vdW is close kin to rev-vdW-DF2, so their agreement shows little, and RPBE has no dispersion, so it binds large fragments too weakly. A star marks what is adsorbed. Each fragment is alone in its cell on a clean face, where a film that grows is crowded and rough. Energies are electronic, with no zero-point energy unless they say so. The slab is Mo100, with its lowest 50 atoms held, in a cell of 1.75 nm² by 25 Å, with a dipole correction. Its k-mesh is 2×2 shifted for structures and 3×3 for energies, which are extrapolated from a Gaussian smearing of 0.2 eV. Each energy had a search for lower electronic states. rev-vdW-DF2's also tested for a magnet, and the other methods have spin only where it found one. Wavenumbers are with the slab held still, so by the reduced mass the stretch of a bond to one of its atoms is too low, by up to about half where that atom is much the lighter. Reactants and products are each at their lowest found, and apart, from runs that aren't among those timed here. Atoms count as bonded within 1.22 times the sum of their covalent radii plus 0.1 Å, and hollows of different stacking aren't told apart.", "search": "The learned potential PET-MAD began 32 scans, and refined the lowest, which it also tried at 24 other places. Another learned potential climbed from 32 copies of the lowest tops. DFT tried 4 of the lowest paths, and a lower one may exist. Moves between sites and conformers are taken to be faster than the step. One calculator jumped between all these structures, which is the likely cause of any warning on its trajectory's energy.", "known_errors": ["Against 15 barriers of small molecules on Ru, Rh, Ir and NiAl, derived from measurements (three are those of functionals that match molecular beams, one of them RPBE), the mean absolute error was 0.41 eV (46% of the mean size) in rev-vdW-DF2, 0.50 (55%) in r²SCAN+rVV10, 0.35 (39%) in optB88-vdW and 0.16 (18%) in RPBE. On average rev-vdW-DF2 put the 7 from the gas 0.56 eV (77%) too low, the 5 splittings on the surface 0.29 eV (31%) too low and the 3 recombinations 0.28 eV (22%) too high. In rev-vdW-DF2, 29 differences between them of over 0.2 eV (0.87 on average) were 58% off, and 86% had the right sign. So rev-vdW-DF2 missed our pass mark (0.2 eV and 25%, with differences under 50% off and 85% right in sign). RPBE met it. Trends between faces are barely tested. No measured case had a halogen, a precursor or a large ligand, or was on Mo or a silicide.", "In all 26 whole reactions that were checked against tabulated enthalpies (of metal halides, carbonyls and RuO₄), all four methods put the way from the gaseous precursor to the film too far uphill, by a mean 1.6 to 1.9 eV a molecule (47% to 57% of the mean size). Their spread doesn't show this error, and how it's shared among the steps is unknown.", "A random 162 steps were searched again on PET-MAD alone, about three times as hard and from another seed. In rev-vdW-DF2 its top was over 0.1 eV lower (about 14% of a typical barrier) in 24, and that much higher in 11. Only 10 of the lower ones were converged saddles that lead to the products, and those were at most 0.5 eV lower.", "As a test of the program alone, VASP made r²SCAN+rVV10 single points on the same structures for 1099 steps of smaller fragments without spin. Its barriers differed from our DFT code's by a mean 0.004 eV (0.6% of their mean size), and by at most 0.03."], "outcome": "The top is a saddle that was converged on DFT's forces, with a negative curvature along its mode. DFT relaxations from its two sides gave the structures before and after it. Those could stop at 0.05 eV/Å, so either may be a shelf and no true minimum.", "top_above_the_reactants_eV": {"rev-vdW-DF2": 0.95, "r²SCAN+rVV10": 0.94, "optB88-vdW": 0.88, "RPBE": 0.7, "range": "0.25 eV, 29% of their mean size (0.07 eV without RPBE)"}, "reaction_energy_eV": {"rev-vdW-DF2": 0.2, "r²SCAN+rVV10": 0.16, "optB88-vdW": 0.3, "RPBE": 0.54, "range": "0.38 eV, 127% of their mean size (0.14 eV without RPBE)", "signs": "agree"}, "rates": {"about": "By transition-state theory, at kT/h over the highest in free energy of the top and the two sides, with no tunnelling, diffusion or count of equivalent paths. Where two fragments meet, a constant is per site, and is to be multiplied by both coverages. The adsorbate's atoms vibrate harmonically on a rigid slab, with imaginary modes and those under 50 cm⁻¹ raised to that, which understates the entropy of what is loosely bound.", "°C": [200, 300, 400], "forward": {"rev-vdW-DF2_zero_point_change_to_the_top_eV": 0.05, "rev-vdW-DF2_prefactor_over_the_top_at_300_°C_per_s": "4.1e+12", "log10_rate_constant_per_s": {"rev-vdW-DF2": [2.0, 3.8, 5.1], "r²SCAN+rVV10": [2.1, 4.0, 5.2], "optB88-vdW": [2.8, 4.5, 5.7], "RPBE": [4.6, 6.0, 7.0], "range": [2.6, 2.2, 1.9], "range_without_RPBE": [0.8, 0.7, 0.6]}}, "backward": {"rev-vdW-DF2_zero_point_change_to_the_top_eV": 0.12, "rev-vdW-DF2_prefactor_over_the_top_at_300_°C_per_s": "2.2e+13", "log10_rate_constant_per_s": {"rev-vdW-DF2": [4.0, 5.7, 6.8], "r²SCAN+rVV10": [3.8, 5.4, 6.6], "optB88-vdW": [5.9, 7.2, 8.1], "RPBE": [10.4, 10.9, 11.2], "range": [6.6, 5.5, 4.6], "range_without_RPBE": [2.1, 1.8, 1.5]}}}, "in_rev-vdW-DF2": {"apart": {"Mo(cyclo[CCHCHCHCH])(Cp)*": "Mo to 4 Mo; C to 1 Mo (×4); C to 2 Mo (×2)", "Mo(Cp)*": "Mo to 4 Mo; C to 1 Mo; C to 2 Mo (×4)", "cyclo[CCHCHCHCH]*": "C to 2 Mo (×3); C to 1 Mo (×2)"}, "along_the_path": {"before": {"eV_against_the_top_on_the_structures_mesh": -0.78, "parting_Mo1–C12_Å": 2.33, "bonded": "Mo to 4 Mo; C to 2 Mo (×3); C to 1 Mo (×2)"}, "top": {"eV_against_the_top_on_the_structures_mesh": 0.0, "parting_Mo1–C12_Å": 3.71, "bonded": "Mo to 4 Mo; C to 2 Mo (×3); C to 1 Mo (×2)"}, "after": {"eV_against_the_top_on_the_structures_mesh": -0.5, "parting_Mo1–C12_Å": 4.95, "bonded": "Mo to 4 Mo; C to 2 Mo (×3); C to 1 Mo (×2)"}}, "at_the_top": {"bonds_to_the_slab_Å": {"Mo1–Mo(s)": [2.45, 2.46, 2.93, 3.26], "C12–Mo(s)": [2.16, 2.35], "C13–Mo(s)": [2.31, 2.5], "C15–Mo(s)": [2.33], "C17–Mo(s)": [2.33], "C19–Mo(s)": [2.32, 2.48]}, "own_bonds_Å": {"Mo1–C2": 2.39, "Mo1–C4": 2.38, "C2–C4": 1.42, "Mo1–C6": 2.37, "C4–C6": 1.43, "Mo1–C8": 2.39, "C6–C8": 1.43, "Mo1–C10": 2.39, "C2–C10": 1.43, "C8–C10": 1.42, "C12–C13": 1.45, "C13–C15": 1.44, "C15–C17": 1.43, "C12–C19": 1.45, "C17–C19": 1.44}, "bader_charge_e": -0.84, "bader_charges_e": {"Mo1": 0.49, "C2": -0.14, "C4": -0.13, "C6": -0.14, "C8": -0.12, "C10": -0.13, "C12": -0.38, "C13": -0.25, "C15": -0.14, "C17": -0.14, "C19": -0.25}, "work_function_eV": {"clean": 4.84, "with_it": 4.28}, "d_band_centre_of_the_bonded_atoms_when_clean_eV": -0.2, "largest_move_of_a_slab_atom_Å": 0.35, "wavenumbers_cm-1": "13i 38 42 72 109 113 138 158 191 283 303 303 312 322 376 563 572 574 608 763 770 779 779 789 804 813 819 828 857 863 866 877 978 990 997 1002 1029 1043 1045 1062 1090 1104 1243 1249 1267 1325 1336 1344 1347 1407 1411 2780 2785 3105 3118 3133 3137 3149 3150 3159", "structure_Å": "Mo1 0.00 0.00 1.92; C2 0.86 -0.23 4.14; H3 1.75 -0.82 4.31; C4 -0.48 -0.70 4.14; H5 -0.79 -1.73 4.31; C6 -1.34 0.40 3.84; H7 -2.42 0.36 3.78; C8 -0.52 1.56 3.66; H9 -0.88 2.56 3.44; C10 0.83 1.17 3.84; H11 1.70 1.82 3.76; C12 -2.88 -2.34 1.81; C13 -2.43 -3.69 2.09; H14 -1.36 -4.01 2.16; C15 -3.53 -4.51 2.54; H16 -3.46 -5.53 2.91; C17 -4.70 -3.68 2.55; H18 -5.68 -3.96 2.93; C19 -4.30 -2.37 2.11; H20 -4.96 -1.48 2.19; Mo(s) -2.03 -1.20 0.19; Mo(s) -0.27 1.44 -0.04; Mo(s) 0.57 -1.39 -0.02; Mo(s) 2.37 1.25 0.07; Mo(s) -3.95 -3.84 0.35; Mo(s) -1.15 -3.93 -0.04; Mo(s) -4.94 -1.22 0.00"}}, "notes": ["Whatever has over nine atoms other than H is in a wider cell than the rest. Each energy is taken against its own cell's clean slab."], "doubts": ["Some of these results are doubtful; see the notes after them."], "notes_on_the_results": {"doubts": ["Mo(cyclo[CCHCHCHCH])(Cp)* has a ring that lies on the slab, and holds its Mo by only one carbon, so it's well on the way to splitting.", "Mo(Cp)* has a ring that lies on the slab, and holds its Mo by only one carbon, so it's well on the way to splitting."]}, "run_times": ["a search for a fragment's poses with the learned potential PET-MAD (120 atoms): 1,124 s on 16 vCPUs (AMD EPYC).", "a search for a step's saddles with the learned potential PET-MAD (120 atoms): 1,364 s on 16 vCPUs (AMD EPYC).", "rev-vdW-DF2 search for a saddle and its ends in our DFT code, with the learned potential PET-MAD choosing the steps, 2 runs (120 atoms): 2,007 to 3,616 s each on 16 vCPUs (AMD EPYC, Intel Xeon).", "rev-vdW-DF2 relaxation of a slab in our DFT code (100 atoms): 112 s on 16 vCPUs (AMD EPYC).", "rev-vdW-DF2 single point on a slab in our DFT code, with a search for lower electronic states, 3 runs (100 to 120 atoms): 64 to 819 s each on 16 vCPUs (AMD EPYC).", "r²SCAN+rVV10 single point on a slab in our DFT code, with a search for lower electronic states, 2 runs (100 to 120 atoms): 253 to 409 s each on 16 vCPUs (AMD EPYC).", "optB88-vdW single point on a slab in our DFT code, with a search for lower electronic states, 2 runs (100 to 120 atoms): 78 to 152 s each on 16 vCPUs (AMD EPYC).", "RPBE single point on a slab in our DFT code, with a search for lower electronic states, 2 runs (100 to 120 atoms): 63 to 136 s each on 16 vCPUs (AMD EPYC).", "searches for saddles and their ends with a learned potential, and not DFT (120 atoms): 18 s on one shared H100.", "rev-vdW-DF2 force constants of an adsorbate by finite differences in our DFT code, 4 runs (120 atoms): 1,393 to 1,851 s each on 16 vCPUs (AMD EPYC)."]}